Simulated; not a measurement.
{"formula": "Gd4NiO4Se4", "space_group": "C2/m", "property": "relaxed structure and formation energy", "method": {"name": "r²SCAN", "program": "dft", "known_error": "On compounds other than oxides and halides in our tests, it missed measured formation enthalpies by 0.06 eV per atom and volumes by 1.6% on average. Its competing phases and elements may have used any of our builds. Put on one zero, their energies agreed within 0.13 meV per atom in nine of ten, but about one magnetic run in fifty ended in another state."}, "notes": ["A learned potential took the relaxation's first steps, and DFT finished it. No distortion of lower symmetry was looked for, except any that an order of spins or orbitals brings, so the crystal may be unstable against one.", "The hull is built from a list of measured and predicted phases of these elements, in the same method. Most of those were relaxed by a learned potential and then loosely by DFT, which in a few left the potential's cell as it was.", "In our tests the cohesive energies of 22 transition metals missed by 0.4 eV per atom on average, and a compound carries its elements' errors in proportion.", "A label such as Gd1 counts that element's sites, in the structure's order.", "Our list of phases has no other structure of this formula, so none was compared.", "Its gap is called direct or indirect in the zone of the magnetic cell, which is twice as large as the crystal's primitive cell and folds its bands.", "r²SCAN can choose the wrong magnetic order, or give one to a crystal that really has none."], "caution": "Some of these results are doubtful; see the notes after them.", "structure": {"cell": {"a": 13.308, "b": 3.857, "c": 11.651, "beta": 125.49}, "sites": [["Gd", "4i", 0.2188, 0, 0.3526], ["Gd", "4i", 0.447, 0, 0.2096], ["Ni", "2a", 0, 0, 0], ["O", "4i", 0.012, 0, 0.1812], ["O", "4i", 0.3456, 0, 0.6011], ["Se", "4i", 0.0928, 0, 0.6182], ["Se", "4i", 0.3312, 0, 0.903]], "relaxed_in": "r²SCAN", "before_relaxation": {"source": "a calculated one from the Open Quantum Materials Database", "space_group": "C2/m", "cell": {"a": 14.354, "b": 3.914, "c": 10.991, "beta": 125.27}, "sites": [["Gd", "4i", 0.2179, 0, 0.3432], ["Gd", "4i", 0.476, 0, 0.237], ["Ni", "2a", 0, 0, 0], ["O", "4i", 0.0238, 0, 0.1965], ["O", "4i", 0.3342, 0, 0.596], ["Se", "4i", 0.0986, 0, 0.6219], ["Se", "4i", 0.3416, 0, 0.9105]]}}, "values": {"formation_energy_eV_per_atom": -2.545, "energy_above_hull_meV_per_atom": 96, "cohesive_energy_eV_per_atom": 5.79, "band_gap_eV": 1.02, "gap_is_direct": false, "least_direct_gap_eV": 1.58, "density_g_per_cm3": 7.28, "volume_Å3_per_atom": 18.73, "magnetic_order": "antiferromagnetic", "kind_of_order_is_decided_in_this_method": true, "net_moment_μB_per_formula_unit": 0.0, "dimensions_of_bonding": 3, "is_polar": false, "nearest_neighbours_Å": {"Ni–O": 2.02, "Gd–O": 2.22, "Se–Se": 2.41, "Ni–Se": 2.66}, "neighbours": {"Gd1": "4 O (1 at 2.28, 2 at 2.30 and 1 at 2.36 Å) and 4 Se (2 at 3.02 and 2 at 3.28 Å)", "Gd2": "3 O (2 at 2.22 and 1 at 2.33 Å), 5 Se (1 at 2.96, 2 at 3.04 and 2 at 3.67 Å), 2 Ni at 3.49 Å and 2 Gd at 3.55 Å [1 more Se at 3.86 Å]", "Ni": "2 O at 2.02 Å (180° apart) and 4 Se at 2.66 Å [NiO₂Se₄ octahedron]", "O1": "1 Ni at 2.02 Å and 3 Gd (2 at 2.22 and 1 at 2.28 Å)", "O2": "4 Gd (2 at 2.30, 1 at 2.33 and 1 at 2.36 Å)", "Se1": "2 Se at 2.41 and 2.97 Å and 4 Gd (2 at 3.02 and 2 at 3.04 Å)", "Se2": "2 Ni at 2.66 Å (93° apart), 5 Gd (1 at 2.96, 2 at 3.28 and 2 at 3.67 Å) and 1 Se at 2.97 Å"}, "shortest_distances_of_other_pairs_Å": {"Gd–Ni": 3.39, "Ni–Ni": 3.86}, "lowest_mixture_of_other_formulas": [{"formula": "Gd2O2Se", "space_group": "P-3m1", "share_of_atoms": 0.769, "formation_energy_eV_per_atom": -3.336, "structure_is_from": "the Materials Project"}, {"formula": "NiSe2", "space_group": "Pa-3", "share_of_atoms": 0.231, "formation_energy_eV_per_atom": -0.325, "structure_is_from": "the Materials Project"}], "energy_above_that_mixture_meV_per_atom": 96}, "notes_on_the_results": {"notes": ["Through its 4 O and 4 Se, Gd1 shares faces with 3 Gd and 1 Ni, edges with 6 Gd, and corners with 3 Gd and 2 Ni. Through its 3 O and 5 Se, Gd2 shares faces with 3 Gd, edges with 6 Gd and 3 Ni, and corners with 3 Gd and 2 Ni. Through its 2 O and 4 Se, Ni shares faces with 2 Gd, edges with 6 Gd and 2 Ni, and corners with 8 Gd.", "The formation energy is relative to ferromagnetic hcp Gd, ferromagnetic fcc Ni, O₂ molecules and trigonal Se.", "Without a U, the gap in r²SCAN of a compound with moments on an open d shell can be several times too narrow."]}, "run_times": {"relaxation_and_ground_state": ["The learned potential PET-OMat, first guess at the structure, which DFT may not use (13 atoms): 6 s on 4 vCPUs (AMD EPYC).", "r²SCAN single point, 13 runs (13 atoms, spin-polarised): from 31 s to 73 s (both of those: 81 k-points, light settings) on 4 vCPUs (Intel Xeon), summing to 10 min.", "r²SCAN single point, 30 runs (spin-polarised): from 7 s (26 atoms, 40 k-points, light settings) to 45 s (26 atoms, 80 k-points, light settings) on 16 vCPUs, summing to 11 min.", "r²SCAN relaxation, 4 runs (13 atoms, spin-polarised): from 25 s (108 k-points, 2 steps) to 34 s (80 k-points, 9 steps) on 16 vCPUs (Intel Xeon), summing to 2.0 min.", "r²SCAN single point with band energies, 3 runs (26 atoms, 80 k-points, spin-polarised): from 32 s (bands at 45 k-points) to 2.0 min (bands at 62 k-points) on 16 vCPUs, summing to 4.3 min.", "Together these used 5.2 vCPU-hours."]}}